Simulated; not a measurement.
{"formula": "CaEu2UO6", "space_group": "P2_1/c", "property": "band gap", "method": {"name": "HSE06, without phonons or spin–orbit coupling", "program": "dft", "known_error": "We have no test on such magnets, and in our tests on four magnetic dioxides of actinides HSE06 missed the measured gap by 0.3 eV on average."}, "notes": ["The least direct gap is taken within one spin.", "HSE06 with spin–orbit coupling isn't set up here for magnets.", "Spin–orbit coupling, which is left out, splits a partly filled f shell, and may change this gap markedly.", "Coordinates of k are in the reciprocal axes of the conventional cell.", "The remaining notes are on the crystal's structure and ground state.", "r²SCAN can make the volume of a compound of divalent Eu 5% too small. It also binds trivalent Eu too weakly, by about 0.6 eV for each Eu atom beyond its usual error, in our test against measurement.", "A partly filled 5f shell has several states in r²SCAN, and a calculation can end in one that is up to 0.1 eV per atom above the lowest, with another gap and another ranking of the magnetic orders.", "The ground state's moments on uranium are the spins alone, without the orbital moments that spin–orbit coupling brings. The real moments on uranium, and their order, may be quite different, or they may vanish.", "r²SCAN can give a metal moments that are too large, or that the real one lacks, and can choose the wrong order."], "caution": "The crystal's structure or ground state is in some doubt; see the notes after the results.", "values": {"band_gap_eV": 0.11, "gap_type": "indirect, but nearly direct", "valence_top_at": "zone-boundary point k = (0.5, 0, 0)", "conduction_bottom_at": "Γ", "least_direct_gap_eV": 0.14, "least_direct_gap_at": "zone-boundary point k = (0.5, 0, 0)", "band_gap_with_spin_orbit_eV": null}, "structure": {"cell": {"a": 5.827, "b": 6.054, "c": 10.207, "beta": 124.17}, "sites": [["Ca", "2a", 0, 0, 0], ["Eu", "4e", 0.2282, 0.0543, 0.7448], ["U", "2d", 0.5, 0, 0.5], ["O", "4e", 0.1442, 0.182, 0.4418], ["O", "4e", 0.2396, 0.7098, 0.4224], ["O", "4e", 0.3919, 0.0624, 0.2626]], "relaxed_in": "r²SCAN", "starting_structure": "a guess, made by putting other elements into another crystal's structure, and relaxing or resizing it with learned potentials"}, "ground_state": {"method": "r²SCAN", "program": "dft", "energy_above_hull_meV_per_atom": 6, "band_gap_eV": 0.0, "band_gap_with_spin_orbit_eV": 0.0, "magnetic_order": "ferromagnetic", "kind_of_order_is_decided_in_this_method": false}, "notes_on_the_results": {"notes": ["Both edges belong to the majority spin.", "The remaining notes are on the crystal's structure and ground state.", "Its Eu has a moment of about 6 μB, which marks it as trivalent, or nearly so. The real trivalent ion has no moment in its ground state, since its orbital moment, which is left out here, cancels its spin. r²SCAN also puts its one empty majority-spin 4f level at or just above the Fermi level, which closes any real gap or makes it far too narrow.", "The magnetic order is undecided, since the lowest states are too close to rank with confidence.", "r²SCAN puts europium's filled 4f states too high, which often closes a gap, and then makes its magnetic order unreliable. In that functional the crystal's electrons nearly fill whole bands, so the real one may well be a semiconductor. r²SCAN puts the filled 5f levels of uranium too high and the empty ones too low, which can close a gap, and then makes its magnetic order unreliable. Such salts are usually insulators, so the real crystal may well have a gap."]}, "run_times": {"this_property": ["HSE06 single point with band energies, 2 runs (20 atoms, 60 k-points, spin-polarised): 1.8 h (bands at 12 k-points) and 2.4 h (bands at 5 k-points) on 16 vCPUs (Intel Xeon).", "HSE06 single point with band energies (20 atoms, 60 k-points, bands at 12 k-points, spin-polarised): 23 min on 32 vCPUs (Intel Xeon).", "PBEsol+U single point, 2 runs (20 atoms, 8 k-points, spin-polarised): 57 s to 3.3 min each on 4 vCPUs (Intel Xeon).", "PBEsol+U search for the lowest filling of the orbitals (20 atoms, 8 k-points, spin-polarised, light settings): 17 min on 4 vCPUs (Intel Xeon).", "Together these used 80 vCPU-hours."]}}